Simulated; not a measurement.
{"formula": "In3Al5O12", "space_group": "Ia-3d", "property": "surface energy and band edges", "of": {"face": "(1 1 0)", "terminations": ["half a plane of O, with O at 0.20 Å and InAl at 0.60 Å beneath it as cut", "half a plane of O, with InAlO at 0.46 Å beneath it as cut"]}, "method": {"name": "r²SCAN on a slab", "program": "dft"}, "notes": ["The cut leaves half of one plane on each side, and a face that ends in a whole plane can have very different values.", "The cut breaks 14.1 In–O (2.26 to 2.38 Å) and 8.1 Al–O (1.76 to 1.91 Å) bonds per nm², for the two new faces together.", "The slab's two sides differ, so its energy and stress are their means, and any pair of numbers is in the order of the terminations.", "The slab is bare and stoichiometric. A learned potential (PET-OMat) chose its cut.", "The remaining notes are on the crystal's structure and ground state.", "The gap in r²SCAN is typically 20 to 30% too narrow, by our tests."], "caution": "Some of these results are doubtful; see the notes after them.", "values": {"mean_surface_energy_J_per_m2": null, "ionisation_energy_eV": null, "electron_affinity_eV": null}, "structure": {"cell": {"a": 11.834}, "sites": [["In", "24c", 0.125, 0, 0.25], ["Al", "16a", 0, 0, 0], ["Al", "24d", 0.375, 0, 0.25], ["O", "96h", 0.0287, 0.0521, 0.6499]], "relaxed_in": "r²SCAN", "starting_structure": "a calculated one from the Alexandria database", "slab": {"atoms": 240, "thickness_A": 25.1, "surface_cell": {"a": 10.25, "b": 10.25, "gamma": 109.5}}}, "ground_state": {"method": "r²SCAN", "program": "dft", "energy_above_hull_meV_per_atom": 48, "magnetic_order": "none"}, "notes_on_the_results": {"notes": ["As cut, the slab has an electric field inside, from a polar cut or from charge that passes between its sides, and it wasn't relaxed. Another termination of this face needn't have one. Such a field tilts a slab's levels, and makes its energy depend on its thickness. So its figures are unreliable, and none is given as a value."], "on_the_method": {"known_error": "None applies, since it gives no value."}}, "run_times": {"this_property": ["The learned potential PET-OMat, first guess at the structure, which DFT may not use (80 atoms): 13 s on 4 vCPUs (AMD EPYC).", "The learned potential PET-OMat, screening and relaxations of candidate slabs, 4 runs: from 9 s (at most 128 atoms) to 9.1 min (at most 200 atoms, 2 faces) on 16 vCPUs (AMD EPYC), summing to 16 min.", "r²SCAN single point, 11 runs: from 42 s (160 atoms, 4 k-points, cell with vacuum) to 21 min (240 atoms, 25 k-points, cell with vacuum) on 16 vCPUs, summing to 65 min.", "r²SCAN single point, 4 runs: from 30 s (80 atoms, 12 k-points) to 4.5 min (160 atoms, 4 k-points, cell with vacuum) on 4 vCPUs, summing to 9.1 min.", "r²SCAN single point (80 atoms, 275 k-points): 6 s on one H100 GPU.", "r²SCAN relaxation in a fixed cell (160 atoms, 4 k-points, cell with vacuum, 6 steps): 77 s on 16 vCPUs (Intel Xeon 6975P-C).", "r²SCAN relaxation in a fixed cell (160 atoms, 4 k-points, cell with vacuum, 7 steps): 6 s on one H100 GPU.", "r²SCAN relaxation in a fixed cell, 2 runs (240 atoms, 4 k-points, cell with vacuum): 2.6 min (11 steps) and 4.3 min (7 steps) on 16 vCPUs.", "r²SCAN single point with band energies, 2 runs (240 atoms, 4 k-points, bands at 14 k-points, cell with vacuum): 4.0 to 5.0 min each on 16 vCPUs (AMD EPYC).", "r²SCAN single point with band energies (80 atoms, 2×2×2 k-mesh, bands at 1 k-point): 12 s on 4 vCPUs (AMD EPYC).", "HSE06 single point with band energies (80 atoms, 2×2×2 k-mesh, bands at 1 k-point): 30 s on 32 vCPUs (Intel Xeon).", "HSE06 single point, 2 runs (160 atoms, 4 k-points, cell with vacuum): 5.1 to 6.3 min each on 16 vCPUs (AMD EPYC).", "Together these used 30 vCPU-hours and 12 s of an H100.", "These runs were for 4 cuts of its faces together."]}}